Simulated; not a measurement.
{"formula": "SrS2", "space_group": "I4/mcm", "property": "elastic stiffness", "method": {"name": "r²SCAN, from the stresses under strains of about 1% with the atoms relaxed, at 0 K", "program": "our DFT code", "known_error": "In our tests of r²SCAN on semiconductors and insulators without moments, the bulk modulus was typically 6% from the measured one (167 crystals), and the shear modulus 4%, mostly too high (57)."}, "notes": ["The constants are the independent ones, in Voigt's notation, with x along a and y in the plane of a and b.", "The first three moduli are a polycrystal's, as Hill's means of Reuss's and Voigt's bounds, and they give the sound speeds and the Debye temperature. The hydrostatic bulk modulus is a single crystal's, in the limit of zero pressure. The minimum conductivity is Cahill's estimate of what vibrations alone would carry in the same solid fully disordered, at high temperature, and isn't the crystal's.", "An elastically stable crystal can still have unstable vibrations.", "The remaining notes are on the crystal's structure and ground state.", "The measured crystal that matches it was made under high pressure, and may be only metastable at normal pressure.", "The gap in r²SCAN is typically 20 to 30% too narrow, by our tests."], "caution": "The crystal's structure or ground state is in some doubt; see the notes after the results.", "structure": {"cell": {"a": 6.128, "c": 7.682}, "sites": [["Sr", "4a", 0, 0, 0.25], ["S", "8h", 0.1219, 0.6219, 0]], "relaxed_in": "r²SCAN", "starting_structure": "a measured one from the Crystallography Open Database"}, "values": {"bulk_modulus_GPa": 52.7, "shear_modulus_GPa": 31.3, "young_modulus_GPa": 78.4, "poisson_ratio": 0.25, "elastically_stable": true, "elastic_constants_GPa": {"C11": 88.0, "C12": 54.4, "C13": 24.2, "C33": 94.8, "C44": 27.9, "C66": 57.6}, "density_g_per_cm3": 3.49, "hydrostatic_bulk_modulus_GPa": 52.5, "bulk_modulus_bounds_GPa": [52.5, 52.9], "shear_modulus_bounds_GPa": [28.7, 33.9], "universal_anisotropy_index": 0.91, "bulk_over_shear_modulus": 1.68, "young_moduli_along_x_y_z_GPa": [53.4, 53.4, 86.6], "linear_compressibilities_along_x_y_z_per_TPa": [5.73, 5.73, 7.62], "longitudinal_sound_speed_km_per_s": 5.2, "transverse_sound_speed_km_per_s": 2.99, "mean_sound_speed_km_per_s": 3.32, "debye_temperature_K": 343, "minimum_lattice_thermal_conductivity_W_per_m_K": 0.75}, "ground_state": {"method": "r²SCAN", "program": "our DFT code", "energy_above_hull_meV_per_atom": 22, "magnetic_order": "none"}, "notes_on_the_results": {"notes": ["The remaining notes are on the crystal's structure and ground state.", "Only estimates put some other structures of this formula higher, so one may still be lower. They rest partly on a stored DFT result in ABINIT's r²SCAN, shifted by a fit to the scale of our DFT code's r²SCAN, and partly on a structure that a learned potential relaxed, and DFT didn't."]}, "run_times": {"this_property": ["Our DFT code, r²SCAN relaxation in a fixed cell for the elastic constants, 4 runs (6 atoms, 5×5×5 k-mesh): from 15 s (3 steps) to 24 s (4 steps) on 4 vCPUs (AMD EPYC), summing to 78 s."]}}